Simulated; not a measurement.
{"formula": "Y5ZnS4", "space_group": "I4/m", "property": "plasma frequency and Fermi velocity", "method": {"name": "r²SCAN", "program": "The DFT code and BoltzTraP2 26.3.1", "known_error": "In our tests on 28 metals, its plasma frequencies missed the measured ones by 13% in the median and were mostly too high, most of all in the magnets Fe and FeSn, at 1.7 and 2.6 times the measured."}, "notes": ["BoltzTraP2 interpolated the bands from 168 irreducible k-points. The sums over the Fermi surface are at 300 K, without spin–orbit coupling. The plasma frequency is Drude's, unscreened. All electrons are taken to have one mean free path λ, which isn't calculated. Correlations that make electrons heavier are left out."], "structure": {"cell": {"a": 8.851, "c": 5.597}, "sites": [["Y", "2a", 0, 0, 0], ["Y", "8h", 0.1995, 0.3992, 0], ["Zn", "2b", 0, 0, 0.5], ["S", "8h", 0.0988, 0.6964, 0]], "relaxed_in": "r²SCAN", "starting_structure": "a calculated one from the Alexandria database"}, "values": {"plasma_frequency_eV": 2.68, "rms_fermi_velocity_1e5_m_per_s": 4.4, "resistivity_times_mean_free_path_1e-16_ohm_m2": 32.2, "lowest_plasma_frequency_eV": 2.62, "highest_plasma_frequency_eV": 2.8, "resistivity_times_mean_free_path_along_best_axis_1e-16_ohm_m2": 29.7, "resistivity_times_mean_free_path_along_worst_axis_1e-16_ohm_m2": 33.7}, "ground_state": {"method": "r²SCAN", "program": "dft", "energy_above_hull_meV_per_atom": 0, "magnetic_order": "none"}, "notes_on_the_results": {"notes": ["The plasma frequency is 2.62 eV in the ab plane and 2.80 along c, with a root mean square of 2.68. On their own k-mesh, these sums have 0.31 states per eV and atom at the Fermi level.", "The resistivity times λ is 33.7 × 10⁻¹⁶ Ω m² in the ab plane and 29.7 along c, with a harmonic mean of 32.2."]}, "run_times": {"this_property": ["r²SCAN single point with band energies (10 atoms, 256 k-points, bands at 50 k-points): 16 s on 4 vCPUs (AMD EPYC).", "r²SCAN single point with band energies, 2 runs (10 atoms, 256 k-points): 8 s (bands at 168 k-points) and 11 s (bands at 320 k-points) on 16 vCPUs (AMD EPYC).", "BoltzTraP2, band interpolation and Boltzmann transport, 2 runs (10 atoms, 6 bands): 3 s (50 irreducible k-points) and 4 s (168 irreducible k-points) on 4 vCPUs (Intel Xeon).", "Together these used 6.6 vCPU-minutes."]}}